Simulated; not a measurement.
{"formula": "Y5Zn2Al", "space_group": "I4/mcm", "property": "orbital make-up of the electronic states", "method": {"name": "r²SCAN, with Löwdin's projections of the states", "program": "our DFT code", "known_error": "In our tests on 61 crystals, our DFT code and VASP agreed within 0.05 eV on a centre and 1 point on a share nine times in ten, but another choice of orbitals often changes a share by 10 to 60% of itself, and typically moves a centre by 0.1 eV, or by 0.3 for an early metal's d and 0.7 for a metal's p."}, "notes": ["Our DFT code projects the states on free atoms' orbitals, made orthogonal by Löwdin's method, and our own script averages over energy, so counts and shares are approximate.", "A shell's centre is the mean energy of the middle 80% of its filled states, over all its element's atoms, and its marks are the means around their 10% and 90% points. Its count includes its share of the bonds, so a formally empty shell has one too.", "In our tests against measurement (in arXiv:1505.05245 and arXiv:2007.11150), r²SCAN put the d states of Zn and Cd 1.6 to 3.2 eV too high.", "Energies are from the Fermi level, and states are counted down to −17 eV. A shell may have gaps between its marks, so its centre is a mean and needn't be a level. Weight in a distant band can pull a mark far out, and the centre too.", "Densities of states are of both spins, and are converged to about 5%, except beside narrow peaks and in dips. Those at the Fermi level are averaged over about 0.1 eV, so beside a steep edge they take in its tail.", "The rest of the states lies in shells that aren't named, such as most elements' outer s, or in no orbital, as between the atoms. Most metals' empty p shells aren't projected on, so their neighbours' counts and shares take in part of that weight.", "The d shell of Y is wide enough to take in part of the neighbours' states, so its weight in the filled states and at the Fermi level can be too high."], "caution": "The crystal's structure or ground state is in some doubt; see the notes after the results.", "structure": {"cell": {"a": 7.959, "c": 13.122}, "sites": [["Y", "4c", 0, 0, 0], ["Y", "16l", 0.1621, 0.6621, 0.1466], ["Zn", "8h", 0.3722, 0.8722, 0], ["Al", "4a", 0, 0, 0.25]], "relaxed_in": "r²SCAN", "starting_structure": "a calculated one from the Alexandria database"}, "values": {"filled_shells": {"Y 4d": {"electrons_per_atom": 2.2, "centre_eV": -1.26, "lower_mark_eV": -4.1, "upper_mark_eV": -0.2}, "Zn 3d": {"electrons_per_atom": 9.9, "centre_eV": -7.09, "lower_mark_eV": -7.2, "upper_mark_eV": -7.0}, "Al 3p": {"electrons_per_atom": 2.7, "centre_eV": -1.37, "lower_mark_eV": -2.8, "upper_mark_eV": -0.3}}, "states_at_the_fermi_level_per_eV_per_atom": 0.91, "mean_states_per_eV_per_atom_in_ranges_from_the_fermi_level": {"−1.5 to 0 eV": 0.91, "−0.3 to 0 eV": 1.16, "0 to 0.3 eV": 0.69, "0 to 1.5 eV": 1.03}, "shares_at_the_fermi_level_percent": {"Y 4d": 68, "Al 3p": 12, "the rest": 19}, "states_at_the_fermi_level_per_eV_per_atom_of_its_element": {"Y 4d": 0.99, "Zn 3d": 0.013, "Al 3p": 0.87}}, "ground_state": {"method": "r²SCAN", "program": "our DFT code", "energy_above_hull_meV_per_atom": 23, "magnetic_order": "ferromagnetic", "kind_of_order_is_decided_in_this_method": false}, "notes_on_the_results": {"notes": ["Within 1.5 eV of the Fermi level the density of states, per eV and atom and averaged over about 0.1 eV, is highest (1.46) at +0.70 eV. Within 1.5 eV of the Fermi level it is lowest (0.60) at −1.00 eV.", "The remaining notes are on the crystal's structure and ground state.", "The magnetic order is undecided, since a rougher run with opposed spins, which are slight within the atomic spheres, ended near or below parallel spins and wasn't followed up. DFT often gives a metal weak moments that the real one lacks, so this one's may not be real."]}, "run_times": {"this_property": ["Our DFT code, r²SCAN single point with density of states (16 atoms, 6×6×6 k-mesh, 10×10×10 k-mesh for the density of states, spin-polarised): 90 s on 16 vCPUs (AMD EPYC)."]}}